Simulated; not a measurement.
{"formula": "K2Cr3As3", "space_group": "Amm2", "property": "magnetic moments under pressure", "method": {"name": "r²SCAN, from cells of slightly less and more volume with the shape and atoms relaxed, at 0 K", "program": "dft", "known_error": "In our tests of r²SCAN on three strongly magnetic metals, the net moment's fall with pressure was within 12% of the measured one in two of them, but three times too small in YFe₂, and in 29 crystals whose d ln m/d ln V was 1 or more, another meta-GGA found no magnetic order in half, and typically differed by a factor of two in the rest."}, "notes": ["r²SCAN can give V, Cr or Mn moments that are too large, or that the real metal lacks, and may then make it far too soft. In one test, on ten metals in which a third or more of the atoms were of those elements and had at least 1 μB, three bulk moduli were 24 to 43% below the measured ones, and the rest within 18%.", "The remaining notes are on the crystal's structure and ground state.", "r²SCAN can give a metal moments that are too large, or that the real one lacks, and can choose the wrong order.", "r²SCAN's large moments on Cr made several metals' volumes over 5% too large in our tests."], "caution": "The crystal's structure or ground state is in some doubt; see the notes after the results.", "structure": {"cell": {"a": 4.369, "b": 10.157, "c": 17.305}, "sites": [["K", "2a", 0, 0, 0], ["K", "2b", 0.5, 0, 0.2108], ["K", "4d", 0, 0.1923, 0.806], ["Cr", "2a", 0, 0, 0.6234], ["Cr", "2b", 0.5, 0, 0.4551], ["Cr", "4d", 0, 0.1469, 0.4903], ["Cr", "4e", 0.5, 0.1508, 0.5922], ["As", "2a", 0, 0, 0.3722], ["As", "2b", 0.5, 0, 0.708], ["As", "4d", 0, 0.2433, 0.122], ["As", "4e", 0.5, 0.2456, 0.958]], "relaxed_in": "r²SCAN", "starting_structure": "a calculated one from the Materials Cloud three-dimensional crystals database, as copied in the data set Massive Atomic Diversity"}, "values": {"log_moment_slope_with_log_volume": 0.44, "hydrostatic_bulk_modulus_GPa": 30.6}, "ground_state": {"method": "r²SCAN", "program": "dft", "energy_above_hull_meV_per_atom": 0, "magnetic_order": "ferrimagnetic"}, "notes_on_the_results": {"notes": ["With 2% less and more volume (steps of 0.02 in ln V), and the shape and atoms relaxed, in the same magnetic order, the pressure changes by +0.64 and −0.58 GPa, which is a bulk modulus of 30.6 GPa. Each 1% of volume changes a by 0.21%, b by 0.40% and c by 0.40%.", "The integral of the spin density's size, which is 1.30 μB per atom, changes by −0.89% when squeezed and by +0.86% when stretched, so d ln m/d ln V is 0.44. The net moment changes by 0.000 and +0.001 μB per formula unit.", "The remaining notes are on the crystal's structure and ground state.", "The crystal's relaxation began in space group P-6m2 with 16 atoms in the primitive cell, and didn't keep that symmetry.", "Learned potentials relaxed some other structures of this formula and put them higher, and DFT didn't calculate them, so one may still be lower.", "A non-collinear magnetic order, of which none was calculated, is likely to be lower."]}, "run_times": {"this_property": ["r²SCAN relaxation in a fixed cell, 6 runs (16 atoms, 275 k-points, spin-polarised): from 84 s (2 steps) to 3.9 min (5 steps) on 16 vCPUs (AMD EPYC), summing to 14 min."]}}